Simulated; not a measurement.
{"material": "amorphous SiO₂/largely crystalline HfO₂ with an oxide layer of 50% Lu and 50% Sc", "family": "dipole layers between amorphous silica and largely crystalline hafnia", "design": {"dopant": "Sc", "codopant": "Lu", "share": 50}, "added_cations_1e14_per_cm2": {"Lu": 3.63, "Sc": 3.63}, "method": "Learned potentials made this structure. NEP89 quenched the two films, and PET-MAD relaxed them, and then, with every mass set to 25 u, melted the middle of the stack at 5000 K, held it at 3200 K for 4.5 ps, cooled it to 1400 K in 9 ps and then to 100 K, and relaxed it. r²SCAN at 500 eV (PAW, Γ point, dipole correction) then relaxed it for up to 12 steps, towards 0.12 eV/Å. Atoms tagged 0 stayed where the potentials put them, and those tagged 2 moved as one body. The undoped stacks' and crystalline oxides' values were calculated beforehand in the DFT code, with the same PAW files. A threshold shift is the vacuum step of a blank, which is the same stack with a layer of HfO₂, less this stack's.", "check_against_measurements": "This method missed its check: for six elements, differences between mean shifts were 0.32 V off, where 0.25 was allowed and predicting no change gives 0.44. That supports a large change's direction, and not its size. The other quantities are unchecked. No measured shift was compared for Lu. Measured with Sc alone, in other stacks: −0.05 V for a whole film of its oxide, with fixed charge taken out (Adachi et al., ECS Transactions 11(4), 157, 2007).", "limits": "There is no silicon channel, gate metal or fixed charge, and the layer was put at the interface by hand. The potentials have no explicit long-range electrostatics. PET-MAD's energies favour large dipoles more than r²SCAN's do, so it probably exaggerates differences between layers. The slab's free faces can set its gap. The melt's height is fixed by an assumed volume for each oxide, which the added thickness mostly repeats.", "note": "This is one small glass. Its step scatters from glass to glass by 0.6 to 1.2 V, depending on the layer, so only the mean of many is a prediction. A state's shares are as the DFT code divides it among the atoms, and another division would give other shares.", "zero_of_the_shifts": "The blank only adds HfO₂ to HfO₂, which should shift nothing, yet its vacuum step lies 0.26 ± 0.05 V from that of the stack with no layer, for an unknown cause. So the zero of these shifts is unsure by about that much, and those from the blank were mostly more negative than the measured ones. This layer's mean shift is negative from the blank and positive from the stack with no layer, so the calculation doesn't show which way it moves a threshold.", "threshold_shift_of_all_cells_V": {"mean": -0.151, "standard_error": 0.079, "cells": 128, "mean_from_the_stack_with_no_layer": 0.113}, "r2SCAN": {"vacuum_step_hafnia_less_silica_eV": -0.91, "slab_gap_eV": 3.494, "highest_filled_state_shares": {"O": 0.96, "Si": 0.0, "Hf": 0.04, "Lu": 0.0, "Sc": 0.0}, "lowest_empty_state_shares": {"O": 0.46, "Si": 0.0, "Hf": 0.51, "Lu": 0.02, "Sc": 0.01}, "threshold_shift_V": -0.192, "largest_force_left_eV_per_angstrom": 0.062, "dopants": {"Lu": {"effective_coordination_number": 4.7, "oxygen_bond_angstrom": 2.158, "share_of_its_oxygens_on_Si": 0.44, "share_of_its_oxygens_on_Hf": 0.56}, "Sc": {"effective_coordination_number": 4.72, "oxygen_bond_angstrom": 2.047, "share_of_its_oxygens_on_Si": 0.6, "share_of_its_oxygens_on_Hf": 0.55}}, "Si_O_Si_bridges": 39, "oxygens_on_one_Si": 18, "O_O_bonds": 0}, "structure_from_the_learned_potentials": {"cell_angstrom": [10.5, 10.5, 29.0], "elements": "O Si O Si O O Si Si O Si O Si O O O O Si O O O O Si Si O O O Si O O O O O Si O O O O Si O O O O Si O O Si Si Si O O O Si O O Si O O O O O O Si Si O O O O O Si Si Si Si O O O O O Hf O Hf O Hf O O O O Hf O O O Hf O O O Hf Hf O O O O O Hf O O O Hf O O O O O Hf Hf Hf Hf Hf Hf O O Hf O O O O Hf Hf O Hf O O Hf O Hf O O O O Hf Hf Hf O O O O O Lu Lu O O Sc Lu O Sc O O O O Sc Sc O Lu O O O", "tags": "11000111100000111010100001100110101010001001010000001100100111111111110012121112111122121221121111122122122212211212212221221212222211112212121111111111111111111111", "positions_angstrom": [[0.854, 7.082, 16.196], [3.447, 3.67, 11.403], [5.775, 4.204, 5.57], [0.482, 7.724, 6.214], [7.397, 4.171, 7.58], [2.979, 3.692, 9.893], [5.484, 10.101, 10.811], [0.84, 6.099, 14.926], [5.951, 6.984, 13.574], [7.151, 4.893, 6.134], [1.87, 5.605, 8.449], [2.647, 4.184, 8.459], [4.549, 8.046, 6.472], [10.038, 4.964, 7.445], [6.887, 2.587, 9.702], [5.328, 6.868, 11.006], [6.419, 6.534, 9.823], [0.224, 9.252, 5.669], [7.544, 7.722, 9.789], [6.677, 8.81, 7.584], [6.153, 2.436, 15.246], [1.114, 0.074, 6.122], [10.056, 5.0, 5.814], [2.691, 8.866, 8.375], [0.391, 0.531, 7.49], [8.666, 6.569, 12.037], [3.384, 4.388, 15.297], [0.072, 7.45, 7.789], [1.223, 1.496, 5.341], [10.064, 5.892, 9.897], [5.264, 1.123, 11.221], [8.544, 4.627, 5.31], [2.556, 9.091, 9.957], [0.797, 4.043, 5.334], [0.455, 1.291, 12.465], [3.434, 2.932, 5.625], [6.708, 10.17, 9.771], [5.918, 7.465, 7.103], [4.088, 4.281, 7.724], [10.306, 6.548, 5.332], [0.629, 7.04, 13.554], [8.363, 1.619, 7.675], [0.286, 5.98, 8.47], [7.359, 5.276, 10.183], [2.669, 10.062, 6.175], [5.299, 7.743, 12.369], [9.507, 0.617, 8.298], [7.537, 9.067, 8.93], [5.611, 6.534, 8.395], [2.092, 7.518, 6.162], [8.942, 9.605, 8.402], [4.738, 3.371, 6.528], [5.151, 3.679, 11.562], [9.866, 0.97, 9.888], [7.131, 2.637, 8.065], [1.788, 3.089, 7.587], [6.987, 2.321, 12.588], [5.706, 2.26, 7.298], [6.842, 6.506, 6.166], [1.824, 9.755, 13.734], [4.105, 9.455, 10.361], [6.185, 2.447, 11.14], [3.241, 9.127, 14.1], [3.721, 8.044, 12.907], [2.992, 5.028, 12.1], [2.06, 7.728, 10.637], [5.969, 9.209, 12.109], [1.614, 10.308, 10.454], [0.209, 0.303, 11.156], [8.854, 5.422, 10.908], [1.808, 2.898, 5.95], [3.081, 8.616, 6.81], [8.538, 7.35, 14.998], [2.144, 8.946, 23.686], [1.369, 1.59, 15.325], [5.645, 8.944, 23.682], [5.005, 4.594, 18.584], [10.273, 9.902, 18.375], [9.738, 10.064, 16.41], [3.895, 2.547, 23.249], [3.956, 0.812, 17.442], [3.826, 0.685, 19.544], [0.603, 4.479, 18.284], [2.847, 2.437, 19.053], [3.898, 4.016, 21.858], [7.397, 4.015, 21.867], [7.26, 9.076, 19.731], [2.153, 6.503, 23.631], [8.15, 3.052, 18.034], [0.394, 4.019, 21.87], [7.394, 2.542, 23.253], [4.164, 8.622, 17.964], [8.891, 1.823, 14.566], [9.144, 6.502, 23.638], [3.026, 4.39, 18.581], [1.993, 1.532, 17.191], [0.222, 1.517, 18.322], [6.237, 7.438, 19.439], [2.132, 5.39, 20.084], [2.148, 3.695, 23.678], [7.399, 1.29, 21.667], [5.288, 6.755, 17.926], [3.903, 6.544, 21.672], [0.387, 1.293, 21.672], [0.636, 7.978, 18.746], [5.647, 5.134, 22.155], [0.392, 9.265, 21.873], [7.398, 6.543, 21.676], [3.319, 8.408, 15.534], [3.893, 9.264, 21.866], [9.143, 3.694, 23.686], [8.061, 8.997, 16.085], [2.25, 8.046, 17.289], [3.896, 7.796, 23.259], [7.181, 0.994, 14.29], [0.394, 7.798, 23.266], [9.145, 5.134, 22.162], [2.239, 10.308, 19.999], [5.646, 1.25, 23.618], [7.395, 7.795, 23.263], [3.894, 1.29, 21.667], [1.639, 10.014, 17.339], [7.397, 9.262, 21.868], [5.646, 6.5, 23.632], [6.893, 6.27, 15.16], [0.393, 2.546, 23.256], [6.893, 5.64, 17.077], [5.646, 10.378, 22.149], [0.397, 6.545, 21.681], [9.143, 8.946, 23.69], [2.143, 10.382, 22.155], [5.642, 3.692, 23.679], [9.744, 3.22, 19.01], [3.663, 3.219, 14.213], [5.73, 10.344, 19.921], [9.284, 5.035, 20.014], [2.143, 1.254, 23.623], [9.143, 10.382, 22.156], [0.386, 6.142, 19.567], [2.148, 5.135, 22.156], [8.383, 8.758, 18.082], [9.141, 1.252, 23.629], [9.269, 4.048, 11.58], [7.408, 4.601, 14.229], [9.974, 9.525, 11.89], [6.369, 3.627, 17.15], [2.637, 1.389, 13.577], [10.38, 4.841, 14.86], [8.37, 9.762, 14.096], [9.314, 8.034, 13.024], [10.379, 0.27, 14.348], [4.93, 4.966, 15.456], [4.816, 9.727, 16.398], [6.691, 10.485, 16.021], [3.205, 6.279, 17.734], [4.274, 10.386, 14.295], [9.059, 10.151, 20.016], [5.666, 3.696, 13.791], [2.156, 6.733, 12.24], [2.41, 5.565, 14.77], [9.229, 3.701, 13.595], [2.851, 3.622, 16.654], [2.944, 2.261, 11.845], [6.129, 7.944, 16.345]]}, "structure_after_r2SCAN": {"cell_angstrom": [10.5, 10.5, 29.0], "elements": "O Si O Si O O Si Si O Si O Si O O O O Si O O O O Si Si O O O Si O O O O O Si O O O O Si O O O O Si O O Si Si Si O O O Si O O Si O O O O O O Si Si O O O O O Si Si Si Si O O O O O Hf O Hf O Hf O O O O Hf O O O Hf O O O Hf Hf O O O O O Hf O O O Hf O O O O O Hf Hf Hf Hf Hf Hf O O Hf O O O O Hf Hf O Hf O O Hf O Hf O O O O Hf Hf Hf O O O O O Lu Lu O O Sc Lu O Sc O O O O Sc Sc O Lu O O O", "tags": "11000111100000111010100001100110101010001001010000001100100111111111110012121112111122121221121111122122122212211212212221221212222211112212121111111111111111111111", "positions_angstrom": [[0.959, 6.842, 16.189], [3.462, 3.651, 11.419], [5.775, 4.204, 5.57], [0.482, 7.724, 6.214], [7.397, 4.171, 7.58], [3.034, 3.736, 9.896], [5.448, 10.061, 10.781], [0.921, 5.863, 14.91], [6.109, 7.074, 13.612], [7.151, 4.893, 6.134], [1.87, 5.605, 8.449], [2.647, 4.184, 8.459], [4.549, 8.046, 6.472], [10.038, 4.964, 7.445], [6.886, 2.55, 9.693], [5.405, 6.852, 11.039], [6.445, 6.526, 9.812], [0.224, 9.252, 5.669], [7.565, 7.715, 9.776], [6.677, 8.81, 7.584], [6.293, 2.226, 15.226], [1.114, 0.074, 6.122], [10.056, 5.0, 5.814], [2.691, 8.866, 8.375], [0.391, 0.531, 7.49], [8.685, 6.461, 12.041], [3.516, 4.146, 15.313], [0.072, 7.45, 7.789], [1.223, 1.496, 5.341], [10.07, 5.87, 9.895], [5.102, 1.092, 11.063], [8.544, 4.627, 5.31], [2.549, 9.046, 9.957], [0.797, 4.043, 5.334], [0.431, 1.182, 12.507], [3.434, 2.932, 5.625], [6.697, 10.158, 9.772], [5.918, 7.465, 7.103], [4.088, 4.281, 7.724], [10.306, 6.548, 5.332], [0.738, 6.836, 13.553], [8.363, 1.619, 7.675], [0.286, 5.98, 8.47], [7.371, 5.253, 10.133], [2.669, 10.062, 6.175], [5.39, 7.742, 12.392], [9.507, 0.617, 8.298], [7.537, 9.067, 8.93], [5.611, 6.534, 8.395], [2.092, 7.518, 6.162], [8.942, 9.605, 8.402], [4.738, 3.371, 6.528], [5.168, 3.573, 11.587], [9.882, 0.929, 9.898], [7.131, 2.637, 8.065], [1.788, 3.089, 7.587], [6.946, 2.032, 12.518], [5.706, 2.26, 7.298], [6.842, 6.506, 6.166], [1.864, 9.58, 13.726], [4.113, 9.315, 10.371], [6.145, 2.328, 11.097], [3.295, 8.997, 14.12], [3.796, 7.958, 12.897], [3.109, 5.02, 12.149], [2.018, 7.684, 10.6], [5.982, 9.252, 12.117], [1.659, 10.289, 10.486], [0.211, 0.222, 11.16], [8.855, 5.354, 10.874], [1.808, 2.898, 5.95], [3.081, 8.616, 6.81], [8.683, 7.154, 14.97], [2.487, 8.6, 23.783], [1.549, 1.345, 15.401], [5.987, 8.598, 23.778], [5.255, 4.3, 18.544], [10.454, 9.587, 18.387], [9.884, 9.844, 16.427], [4.238, 2.201, 23.345], [4.174, 0.478, 17.508], [4.137, 0.411, 19.635], [0.905, 4.213, 18.311], [3.093, 2.128, 19.091], [4.24, 3.67, 21.954], [7.739, 3.669, 21.963], [7.535, 8.7, 19.823], [2.496, 6.157, 23.727], [8.439, 2.835, 17.998], [0.737, 3.673, 21.966], [7.736, 2.196, 23.349], [4.35, 8.27, 17.941], [8.922, 1.649, 14.54], [9.486, 6.156, 23.734], [3.277, 4.079, 18.601], [2.229, 1.201, 17.261], [0.448, 1.21, 18.388], [6.502, 7.087, 19.42], [2.451, 5.046, 20.165], [2.491, 3.349, 23.774], [7.741, 0.944, 21.763], [5.498, 6.464, 17.914], [4.245, 6.198, 21.768], [0.73, 0.947, 21.768], [0.851, 7.646, 18.782], [5.99, 4.787, 22.251], [0.735, 8.919, 21.969], [7.74, 6.197, 21.772], [3.413, 8.21, 15.517], [4.236, 8.918, 21.962], [9.485, 3.348, 23.782], [8.198, 8.775, 16.086], [2.412, 7.715, 17.288], [4.238, 7.449, 23.355], [7.244, 0.749, 14.243], [0.737, 7.452, 23.362], [9.487, 4.788, 22.258], [2.609, 9.976, 20.088], [5.988, 0.904, 23.715], [7.737, 7.449, 23.359], [4.236, 0.943, 21.763], [1.818, 9.7, 17.393], [7.739, 8.916, 21.964], [5.989, 6.154, 23.728], [7.037, 6.069, 15.057], [0.736, 2.2, 23.353], [7.074, 5.358, 16.95], [5.988, 10.032, 22.246], [0.739, 6.199, 21.777], [9.485, 8.6, 23.787], [2.486, 10.036, 22.251], [5.985, 3.346, 23.775], [10.029, 2.964, 18.986], [3.777, 2.992, 14.202], [6.034, 9.992, 19.997], [9.628, 4.691, 20.104], [2.485, 0.908, 23.719], [9.486, 10.036, 22.252], [0.716, 5.831, 19.672], [2.49, 4.789, 22.252], [8.544, 8.559, 18.087], [9.483, 0.905, 23.726], [9.246, 3.934, 11.465], [7.492, 4.427, 14.042], [10.011, 9.39, 11.808], [6.625, 3.352, 17.122], [2.678, 1.247, 13.534], [10.421, 4.632, 14.776], [8.518, 9.571, 14.104], [9.435, 7.898, 13.008], [10.468, 0.14, 14.453], [5.042, 4.796, 15.348], [4.969, 9.43, 16.41], [6.805, 10.235, 15.968], [3.382, 5.962, 17.74], [4.316, 10.256, 14.308], [9.371, 9.732, 20.107], [5.751, 3.473, 13.772], [2.226, 6.699, 12.197], [2.462, 5.265, 14.846], [9.337, 3.463, 13.462], [3.108, 3.32, 16.676], [2.806, 2.304, 11.855], [6.315, 7.688, 16.36]]}, "run_times": ["melt and quench of 2 cells with the learned potential PET-MAD, 64 runs (164 atoms): 2,068 to 5,318 s each on 4 vCPUs (AMD EPYC, Intel Xeon).", "r²SCAN relaxation, 128 runs (164 atoms): 130 to 958 s each on 16 vCPUs (AMD EPYC, Intel Xeon).", "HSE06 single point, 4 runs (164 atoms): 495 to 709 s each on 16 vCPUs (AMD EPYC)."]}